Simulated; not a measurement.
{"formula": "RbGdTe4", "space_group": "P4/nbm", "property": "surface energy and band edges", "of": {"face": "(1 0 1)", "termination": "Te, with Te at 1.57 Å beneath it as cut"}, "method": {"name": "r²SCAN+rVV10 on a slab, with HSE06 for the band edges that are marked so", "program": "dft", "known_error": "Magnets with a gap are untested, and on ten faces of other crystals ionisation energies were on average 0.8 eV too low in r²SCAN and 0.4 eV off in HSE06, and up to 1.7 and 1.1 too low."}, "notes": ["The slab was started in the crystal's magnetic order, and no other was tried at the face.", "The moments are sizes, for each element's outermost atoms, however deep those lie. Each is within a sphere whose radius is about 0.4 of its atom's shortest bond, so a change in that bond at the face changes the value by that alone.", "The cut isn't flat, but goes round some atoms.", "The cut breaks 10.3 Rb–Te (3.74 Å) and 5.1 Gd–Te (3.22 Å) bonds per nm², for the two new faces together.", "The slab's atoms weren't shaken in DFT, so any distortion that orders the orbitals at the face may have been missed. In our tests with a U on six faces whose ions have a choice of orbitals, shaking lowered two surface energies, by 12 and 23%.", "The slab is bare and stoichiometric. A learned potential (PET-OMat, with Tb for Gd) chose its cut and starting positions, from which r²SCAN+rVV10 relaxed it, with its middle held. A reconstruction may have been missed.", "The values leave out spin–orbit coupling.", "The remaining notes are on the crystal's structure and ground state.", "r²SCAN+rVV10 can choose the wrong magnetic order, or give one to a crystal that really has none."], "caution": "The crystal's structure or ground state is in some doubt; see the notes after the results.", "structure": {"origin_choice": 2, "cell": {"a": 6.871, "c": 8.988}, "sites": [["Rb", "2a", 0.25, 0.25, 0], ["Gd", "2b", 0.25, 0.25, 0.5], ["Te", "8m", 0.1061, 0.8939, 0.2949]], "relaxed_in": "r²SCAN+rVV10", "starting_structure": "a measured one from the Crystallography Open Database", "slab": {"atoms": 72, "thickness_A": 16.4, "surface_cell": {"a": 11.31, "b": 13.74, "gamma": 90.0}}}, "values": {"surface_energy_J_per_m2": 0.51, "ionisation_energy_eV": 4.2, "electron_affinity_eV": 3.72, "ionisation_energy_hse06_eV": 4.3, "electron_affinity_hse06_eV": 3.54, "gap_at_face_eV": 0.48, "tensile_surface_stress_averaged_over_directions_N_per_m": 0.7, "outer_atoms_move_out_from_slab_middle_A": {"Te": -0.08}, "moment_within_spheres_of_topmost_atoms_μB": {"Gd": 7.06}, "their_moment_within_spheres_in_the_crystal_μB": {"Gd": 7.07}}, "ground_state": {"method": "r²SCAN+rVV10", "program": "dft", "energy_above_hull_meV_per_atom": 0, "magnetic_order": "antiferromagnetic"}, "notes_on_the_results": {"notes": ["Another cut of this face gives 0.55 J/m².", "The remaining notes are on the crystal's structure and ground state.", "In r²SCAN+rVV10, a gap as narrow as this crystal's is often half the real one, or less."]}, "run_times": {"this_property": ["The learned potential PET-OMat, first guess at the structure, which DFT may not use (24 atoms): 7 s on 4 vCPUs (Intel Xeon).", "The learned potential PET-OMat, screening and relaxations of candidate slabs, 4 runs: from 81 s (at most 96 atoms, 1 face) to 11 min (at most 96 atoms, 12 faces) on 16 vCPUs, summing to 17 min.", "r²SCAN+rVV10 relaxation in a fixed cell, 8 runs (spin-polarised, cell with vacuum): from 69 s (48 atoms, 4 k-points, 4 steps) to 5.1 min (72 atoms, 4 k-points, 10 steps) on 16 vCPUs (AMD EPYC), summing to 22 min.", "r²SCAN+rVV10 single point, 15 runs (spin-polarised): from 29 s (24 atoms, 45 k-points) to 3.0 min (72 atoms, 9 k-points, cell with vacuum) on 16 vCPUs, summing to 20 min.", "r²SCAN+rVV10 single point with band energies, 6 runs (spin-polarised): from 16 s (24 atoms, 16 k-points, bands at 1 k-point) to 5.9 min (72 atoms, 9 k-points, bands at 14 k-points, cell with vacuum) on 16 vCPUs (AMD EPYC), summing to 20 min.", "HSE06 single point with band energies, 2 runs (24 atoms, 16 k-points, bands at 2 k-points, spin-polarised): 88 s to 2.1 min each on 32 vCPUs (AMD EPYC).", "PBEsol+U single point, 2 runs (24 atoms, 9 k-points, spin-polarised): 23 to 24 s each on 4 vCPUs (AMD EPYC).", "PBEsol+U search for the lowest filling of the orbitals (24 atoms, 9 k-points, spin-polarised, light settings): 1.8 min on 4 vCPUs (AMD EPYC).", "HSE06 single point, 4 runs (48 atoms, 4 k-points, spin-polarised, cell with vacuum): 8.7 to 13 min each on 16 vCPUs (AMD EPYC), summing to 46 min.", "Together these used 35 vCPU-hours.", "These runs were for 4 cuts of its faces together."]}}